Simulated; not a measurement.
{"formula": "Nb6Mo5Al", "space_group": "Immm", "property": "relaxed structure and formation energy", "method": {"name": "r²SCAN", "program": "dft", "known_error": "On alloys and other crystals with few anions or none in our tests, it missed measured formation enthalpies by 0.05 eV per atom and volumes by 1.5% on average. Its competing phases and elements may have used any of our builds. Put on one zero, their energies agreed within 0.13 meV per atom in nine of ten, but about one magnetic run in fifty ended in another state."}, "notes": ["A learned potential took the relaxation's first steps, and DFT finished it. No distortion of lower symmetry was looked for, except any that an order of spins or orbitals brings, so the crystal may be unstable against one.", "The hull is built from a list of measured and predicted phases of these elements, in the same method. Most of those were relaxed by a learned potential and then loosely by DFT, which in a few left the potential's cell as it was.", "In our tests the cohesive energies of 22 transition metals missed by 0.4 eV per atom on average, and a compound carries its elements' errors in proportion.", "The states at the Fermi level are averaged over about 0.1 eV.", "A label such as Nb1 counts that element's sites, in the structure's order.", "The formation energy is relative to bcc Nb, bcc Mo and fcc Al.", "Our list of phases has no other structure of this formula, so none was compared."], "values": {"formation_energy_eV_per_atom": -0.163, "energy_above_hull_meV_per_atom": 24, "cohesive_energy_eV_per_atom": 6.02, "band_gap_eV": 0.0, "states_at_fermi_level_per_eV_per_atom": 0.57, "unenhanced_sommerfeld_coefficient_mJ_per_K2_per_mol_of_atoms": 1.33, "density_g_per_cm3": 8.8, "volume_Å3_per_atom": 16.73, "magnetic_order": "none", "dimensions_of_bonding": 3, "is_polar": false, "nearest_neighbours_Å": {"Nb–Mo": 2.75, "Nb–Al": 2.82}, "neighbours": {"Nb1": "6 Mo (2 at 2.75, 2 at 2.76 and 2 at 2.78 Å), 2 Al at 2.82 Å and 6 Nb (1 at 3.12, 4 at 3.23 and 1 at 3.36 Å)", "Nb2": "7 Mo at 2.76 to 2.84 Å, 1 Al at 2.83 Å and 6 Nb at 3.18 to 3.28 Å", "Mo1": "8 Nb (4 at 2.75 and 4 at 2.81 Å), 4 Mo at 3.23 Å and 2 Al at 3.24 Å", "Mo2": "8 Nb (2 at 2.76, 4 at 2.77 and 2 at 2.78 Å) and 6 Mo (2 at 3.23, 2 at 3.24 and 2 at 3.26 Å)", "Mo3": "8 Nb (2 at 2.76, 4 at 2.80 and 2 at 2.84 Å), 2 Al at 3.15 Å and 4 Mo (2 at 3.24 and 2 at 3.26 Å)", "Al": "8 Nb (4 at 2.82 and 4 at 2.83 Å) and 6 Mo (4 at 3.15 and 2 at 3.24 Å)"}, "lowest_mixture_of_other_formulas": [{"formula": "Nb4Mo5", "space_group": "P-3m1", "share_of_atoms": 0.75, "formation_energy_eV_per_atom": -0.133, "structure_is_by_analogy": true}, {"formula": "Nb2Al", "space_group": "P4_2/mnm", "share_of_atoms": 0.25, "formation_energy_eV_per_atom": -0.349, "structure_is_from": "the Materials Project"}], "energy_above_that_mixture_meV_per_atom": 24}, "structure": {"cell": {"a": 4.533, "b": 6.477, "c": 13.673}, "sites": [["Nb", "4g", 0, 0.2406, 0], ["Nb", "8l", 0, 0.2534, 0.3313], ["Mo", "2b", 0, 0.5, 0.5], ["Mo", "4i", 0, 0, 0.1687], ["Mo", "4j", 0.5, 0, 0.3402], ["Al", "2c", 0.5, 0.5, 0]], "relaxed_in": "r²SCAN", "before_relaxation": {"source": "a calculated one from the Alexandria database", "space_group": "Immm", "cell": {"a": 4.556, "b": 6.5, "c": 13.733}, "sites": [["Nb", "4g", 0, 0.241, 0], ["Nb", "8l", 0, 0.2533, 0.3315], ["Mo", "2b", 0, 0.5, 0.5], ["Mo", "4i", 0, 0, 0.1686], ["Mo", "4j", 0.5, 0, 0.3398], ["Al", "2c", 0.5, 0.5, 0]]}}, "notes_on_the_results": {"notes": ["The relaxed crystal is itself among the listed phases, one from Alexandria.", "No lower state came from starting with parallel or opposed spins."]}, "run_times": {"relaxation_and_ground_state": ["The learned potential PET-MAD, first guess at the structure, which DFT may not use (12 atoms): 15 s on 4 vCPUs (AMD EPYC).", "r²SCAN single point, 10 runs (12 atoms): from 12 s (160 k-points, light settings) to 31 s (160 k-points, spin-polarised, light settings) on 4 vCPUs (AMD EPYC), summing to 3.4 min.", "r²SCAN single point (12 atoms, 480 k-points): 12 s on 16 vCPUs (AMD EPYC).", "r²SCAN relaxation (12 atoms, 192 k-points, 5 steps): 10 s on 16 vCPUs (AMD EPYC).", "r²SCAN single point with band energies (12 atoms, 240 k-points, bands at 193 k-points): 14 s on 16 vCPUs (AMD EPYC).", "Together these used 24 vCPU-minutes."]}}